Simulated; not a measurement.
{"formula": "Nd2Ti2O5S2", "space_group": "I4/mmm", "property": "point defect", "of": {"defect": "interstitial H"}, "method": {"name": "r²SCAN supercell at one k-point, searched from several starting structures in PBEsol, relaxed in VASP, given its energies by single points in our DFT code, corrected for its size, and set against HSE06's band edges", "program": "VASP 6.6.1 for the supercells' structures, with our DFT code for their energies, our DFT code for the band edges and the permittivity, and pydefect 0.10.1 for the correction", "known_error": "Hydrogen's levels were 0.07 eV from measured ones on average in eight semiconductors; formation energies were 0.5 eV off for Schottky and Frenkel pairs, nearly all in halides, and a like calculation of neutral oxygen vacancies was 0.8 eV off. All those tests but the oxygen vacancies' had VASP's energies for the supercells, and not our DFT code's. The cells weren't relaxed again in our DFT code, which would usually change the energies only slightly."}, "notes": ["Charges from +1 to −1 were calculated, in a supercell of 99 atoms whose images lie 11.5 Å apart. There, at one mean-value k-point, away from Γ, VASP relaxed twelve defect structures with PBEsol, and then, with r²SCAN, the best at each charge that the defect held. A relaxation stops, often at its first step in the second functional, once it is predicted to gain under 4 meV more in the first or 8 meV in the second, and that gain is counted. One that runs out of steps may have up to 50 meV left. The size correction (after Kumagai and Oba) uses a static permittivity of 24 to 117 by axis.", "Aligned by the mean electrostatic potential, HSE06's valence-band top lies 0.37 eV below r²SCAN's, and its conduction-band bottom 0.45 eV above r²SCAN's, whose gap is 1.20 eV with the supercell's settings. The 4f electrons of Nd are held in the core, so any band edge, level or trapping that they would bring is left out. Unless it is said below, a deep level stays put while those edges move, so its depth changes by that edge's shift.", "Only its likeliest places were calculated, so a lower one may have been missed. Only the nearest neighbours are listed, so longer bonds may be left out.", "The remaining notes are on the crystal's structure and ground state.", "Nd is calculated as trivalent, with its 4f electrons held in the core, so their moment and levels are left out. Its PAW file is pslibrary's, regenerated with an added f projector that was set by agreement with VASP.", "The gap in r²SCAN is typically 20 to 30% too narrow, by our tests."], "values": {"host_band_gap_eV": 2.03, "stable_charges": [1, 0], "transition_levels": [{"charges": "+1/0", "above_valence_band_eV": 2.02, "below_conduction_band_eV": 0.0, "kind": "shallow donor"}], "formation_energy_with_fermi_level_at_valence_band_top_eV": {"+1": -0.19, "0": 1.83, "-1": 3.96}, "formation_energy_with_fermi_level_in_mid_gap_eV": 0.82, "growth_for_these_energies": {"favours_the_defect": "most", "chemical_potentials_from_elements_at_0_K_eV": {"H": -0.71}, "in_equilibrium_with": ["H₂ gas at 1000 K and 1 bar"]}}, "structure": {"cell": {"a": 3.847, "c": 23.306}, "sites": [["Nd", "4e", 0, 0, 0.3349], ["Ti", "4e", 0, 0, 0.0769], ["O", "2a", 0, 0, 0], ["O", "8g", 0, 0.5, 0.0958], ["S", "4e", 0, 0, 0.2032]], "relaxed_in": "r²SCAN", "starting_structure": "a measured one from the Crystallography Open Database"}, "ground_state": {"method": "r²SCAN", "program": "our DFT code", "energy_above_hull_meV_per_atom": 0, "magnetic_order_without_4f_moments": "none"}, "notes_on_the_results": {"notes": ["The formation energies and levels are from single points in our DFT code with r²SCAN, at the same k-point, on the structures that VASP relaxed: the perfect cell's and the defect's at charges of +1 and −1. The elements' energies are our DFT code's too, as the chemical potentials are. The structures, the spins, the orbitals that decide which states count and the band masses are VASP's. So are r²SCAN's own gap and band edges above. Our DFT code holds the 4f electrons of Nd in the core too, with an f projector that was set by agreement with VASP.", "The level (+1/0) is shallow: no deeper state of its electron was found by a search that began in PBEsol, and a hydrogen-like model with a calculated band mass of 0.89 free-electron masses binds it by under 0.01 eV. No negative state was found to be stable in the gap (though the crossing (+1/−1) lies only 0.05 eV inside the conduction band).", "At a charge of +1, it has 1 O at 0.97 Å.", "At a charge of −1 it or the atoms near it can rearrange, but the best such structure that was found misses being stable by 0.11 eV where it comes nearest: it has 1 Ti at 1.70 Å.", "H₂ is taken as no richer than at 1000 K and 1 bar, and all else is at 0 K. Steam and hydrogen's other gaseous compounds are counted only as solids at 0 K, so in a crystal that hydrogen reduces easily the true formation energy is higher. With the Fermi level less than 0.19 eV above the valence-band top its energy is below zero, so it would form until it had pushed the Fermi level back."]}, "run_times": {"this_property": ["Our DFT code, r²SCAN single point (11 atoms, 49 k-points): 8 s on 4 vCPUs (Intel Xeon).", "Our DFT code, HSE06 single point with band energies (11 atoms, 147 k-points, bands at 2 k-points): 2.1 min on 16 vCPUs (Intel Xeon).", "Our DFT code, r²SCAN single point with band energies (11 atoms, 144 k-points, bands at 4 k-points): 9 s on 4 vCPUs (Intel Xeon).", "Our DFT code, r²SCAN DFPT Γ-point phonons, permittivity and Born charges with their ground state (11 atoms, 128 k-points, 512-point k-mesh for the field's response in a reduced basis, 1,536-point k-mesh for the sum of the electric susceptibility): 11 min on 16 vCPUs (AMD EPYC).", "pydefect, finite-size charge corrections, 14 runs: 2 to 4 s each on 4 vCPUs, summing to 34 s.", "Our DFT code, r²SCAN single point, 3 runs (1 k-point): from 18 s (99 atoms) to 58 s (100 atoms, charged cell) on 16 vCPUs (Intel Xeon), summing to 2.1 min.", "Its runs, timed or not, include those on the perfect crystal, and any on an element, but not those behind its hull of competing phases."]}}